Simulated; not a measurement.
{"property": "formation energy and charge levels of a defect in a 2D semiconductor or insulator", "host": "monolayer GaSe (GaSe type)", "formula": "GaSe", "defect": "Ge on a site of Ga", "symbol": "Ge_Ga", "series": ["Atoms on a site of Ga, in monolayer GaSe, with what is put in changing", "Monolayers with Ge on the site of a cation, with the host changing"], "method": "Plane-wave PAW DFT in our DFT code, on a free-standing monolayer that repeats only in its plane, with no symmetry and no vibrations. r²SCAN+rVV10 made 58 rough relaxations in a cell of 48 sites at one k-point, from different sites, remade bonds, random moves and net spins, and from the lowest neutral shapes among 120 relaxations in the learned potential PET-MAD and in another. r²SCAN+rVV10 relaxed the lowest few at each charge in the main cell of 144 sites at Γ, and HSE06, which has no dispersion here, relaxed the lowest few of those, and each charge's shape at the next. r²SCAN+rVV10 also tried HSE06's lowest. rev-vdW-DF2 relaxed only r²SCAN+rVV10's lowest, or failing that HSE06's. Each of these three functionals has its own lattice, which is held. Forces were brought under 0.025 eV/Å. The charges from −2 to +2 were tried. The screened hybrid is a single point on HSE06's structure. It is r²SCAN with a share of exact exchange that follows the sheet's calculated screening, from 13% at short range to 100% at long range. Spin–orbit coupling is only in the values that name it, which are single points with any moment along the normal. Each listed charge's lowest state in the main cell was tested by our DFT code's search for lower electronic states. A charged cell is corrected to a lone defect by our own form of the dielectric-slab correction (after Komsa and others, Phys. Rev. X 4, 031044), with r²SCAN+rVV10's static polarisabilities and the far atoms' potentials.", "lab_check_and_known_error": "This kind missed its lab check for levels, sites and ionisation energies, and passed it for the type of doping. The levels were measured by tunnelling in Mo and W dichalcogenides on substrates, while these sheets are free, and are themselves uncertain by 0.1 to 0.35 eV. With spin–orbit shifts added, HSE06's one-electron levels missed 21 measured depths by 0.30 eV on average (14% of the gap, against a mark of 10%), mostly by being shallower, and ordered 87% of clearly different pairs rightly. Its charge transition levels missed 12 by 0.29 eV (15%), the screened hybrid's by 0.27 (14%), and both ordered only 55% rightly. HSE06 had the measured type of doping in 24 of 26 cases, and the site, shape or spin in 10 of 14, some of them measured on thicker crystals, and two hosts' ionisation energies missed by 3% on average. Before doubtful measurements were set aside those were 25 of 29, 10 of 15 and, for three hosts, 6%. No formation energy was checked against a measurement. In r²SCAN+rVV10, and mostly in Mo and W dichalcogenides, a cell about twice as large moved formation energies and levels by 0.02 eV on average (under 1% of the mean energy or gap), though a shallow carrier's can move by 0.2. In that functional VASP repeated 49 formation energies to 0.02 eV on average (0.7% of their mean size), and 99 levels to under 0.01 eV (0.3% of the gap). In 59 cases from across this kind, a search with three times the starts found an HSE06 state that was over 0.1 eV lower (4% of a typical gap) at 10 of 195 charges, by up to 0.85 eV, though at none in a Mo or W dichalcogenide.", "definitions": "A defect counts as named while its guests stay near their sites and no other atom leaves its own by most of a bond. Other defects of the same atoms, such as swaps, weren't searched in full. Charge transition levels are thermodynamic, between the lowest shapes and spins found at each charge, and include the weakly screened energy of charging a sheet in vacuum. Of the band gaps, only the screened hybrid's and G₀W₀'s have that energy too, so a level just beyond another method's edge (a negative depth) can be inside a free sheet's gap. The screened hybrid's depths can be a few tenths of an eV too large, as its gap is mostly wider than G₀W₀'s and lacks spin–orbit coupling. A substrate or a dielectric would narrow the gap, and make donors and acceptors shallower. A carrier spreads over the cell if its mean weight on the outer half of the atoms is over 60% of that on all. A charge that is only such a carrier isn't counted, and a method that doesn't hold a charge has no value for its levels. A defect that is positive at mid-gap acts as a donor, and one that is negative as an acceptor, while a neutral one may still be a deep trap. There two charges are given where a level lies within 0.1 eV, and a neutral defect's spread carrier counts as given up. The screening length is 2π times the in-plane polarisability. One-electron levels are Kohn–Sham eigenvalues above that method's valence band, aligned by the far atoms with no charge correction. They're among the ten bands on either side of the last filled one, less those that spread over the cell. Without spin or spin–orbit coupling each holds two electrons. HSE06's solid reservoirs have r²SCAN+rVV10's cells, which are scaled to its own minimum unless they hold layers, chains or molecules. In a limit that is rich in one of the host's elements, the monolayer sets the other's, and no further compound is considered. A method in which the monolayer is unstable against its elements has no such limits. Heights count from the bent sheet, and nearest atoms are in Å from the defect's middle, with z along the normal. Moments are Hirshfeld's. A small v is a vacancy.", "notes": ["At the charge +2, r²SCAN+rVV10 didn't hold a further hole at the defect.", "In r²SCAN+rVV10 the level to the charge -2 lies well inside the conduction band, and isn't listed."], "host_values": {"lattice_constants_Å": {"HSE06": [3.776], "r²SCAN+rVV10": [3.751], "rev-vdW-DF2": [3.793]}, "bonds_in_HSE06_Å": {"Ga–Ga": [2.46], "Ga–Se": [2.47]}, "band_gap_eV": {"HSE06": 2.85, "screened hybrid": 3.74, "r²SCAN+rVV10": 2.59, "rev-vdW-DF2": 1.86, "r²SCAN+rVV10 with spin–orbit coupling": 2.57, "G₀W₀ from r²SCAN, on HSE06's structure": 3.68}, "valence_band_from_the_vacuum_eV": {"HSE06": -6.31, "screened hybrid": -6.79, "r²SCAN+rVV10": -6.08, "rev-vdW-DF2": -6.02, "r²SCAN+rVV10 with spin–orbit coupling": -6.06}, "static_screening_length_in_r²SCAN+rVV10_Å": 37.5, "carriers_trapped_by_the_perfect_sheet": {"about": "In the same cells and methods, the sheet with no defect was searched for a pair of holes or of electrons that traps itself, from joined atoms and broken bonds, and in HSE06 for a single carrier, from a few distortions. A positive depth means that they are lower trapped than in the band, and a negative one that the state is metastable. No barrier to trapping was calculated, and none of this was checked against a measurement.", "states": [{"carriers": "two electrons", "structure_in_HSE06": "One Ga lies 0.44 Å inwards and 0.91 Å sideways from a site of Ga, with 2 Ga at 2.42 and 2.65 Å and 2 Se at 2.49 Å. From it, that site's other neighbours are 1 Se at 3.48 Å. One Ga lies 0.45 Å inwards and 0.92 Å sideways from a site of Ga, with 2 Ga at 2.42 and 2.65 Å and 2 Se at 2.48 and 2.50 Å. From it, that site's other neighbours are 1 Se at 3.50 Å. Those two sites are 4.51 Å apart.", "transition": "(0/-2)", "below_the_conduction_band_eV": {"HSE06": -0.55, "screened hybrid": -0.11, "r²SCAN+rVV10": -0.57}}, {"carriers": "a hole", "structure_in_HSE06": "No bond is made or broken. The largest moment is 0.08 μB, on Se.", "transition": "(+1/0)", "above_the_valence_band_eV": {"HSE06": -0.27, "screened hybrid": 0.17}}, {"carriers": "two holes", "structure_in_HSE06": "Of the host's atoms, these have drawn apart: Ga–Ga from 2.46 to 4.26 Å.", "transition": "(+2/0)", "above_the_valence_band_eV": {"HSE06": -0.57, "screened hybrid": -0.21, "r²SCAN+rVV10": -0.91}}]}, "formation_energy_eV_per_formula_unit": {"HSE06": -1.42, "r²SCAN+rVV10": -1.26, "rev-vdW-DF2": -1.06}}, "formation_energy_when_neutral_eV": {"from diamond-structure Ge and solid Ga (Cmce)": {"HSE06": 2.04, "r²SCAN+rVV10": 1.99, "rev-vdW-DF2": 1.62}, "on the two limits": "They are lower bounds, since a guest's own compounds with the host's elements may form first, which can raise them by several eV.", "Ga-rich, with Ge from diamond-structure Ge": {"HSE06": 2.04, "r²SCAN+rVV10": 1.99, "rev-vdW-DF2": 1.62}, "Se-rich, with Ge from diamond-structure Ge": {"HSE06": 0.62, "r²SCAN+rVV10": 0.73, "rev-vdW-DF2": 0.56}}, "charge_with_the_Fermi_level_at_mid_gap": {"HSE06": "+1", "screened hybrid": "+1", "r²SCAN+rVV10": "+1", "rev-vdW-DF2": "+1"}, "charges_stable_within_the_gap": {"HSE06": [1, 0, -1], "screened hybrid": [1, 0, -1]}, "charge_transition_levels": [{"transition": "(+1/0)", "from_the_vacuum_eV": {"HSE06": -4.47, "screened hybrid": -4.54, "r²SCAN+rVV10": -4.53, "rev-vdW-DF2": -4.8, "r²SCAN+rVV10 with spin–orbit coupling": -4.53}, "above_the_valence_band_eV": {"HSE06": 1.84, "screened hybrid": 2.25, "r²SCAN+rVV10": 1.55, "rev-vdW-DF2": 1.21, "r²SCAN+rVV10 with spin–orbit coupling": 1.53}, "below_the_conduction_band_eV": {"HSE06": 1.0, "screened hybrid": 1.49, "r²SCAN+rVV10": 1.04, "rev-vdW-DF2": 0.65, "r²SCAN+rVV10 with spin–orbit coupling": 1.04}}, {"transition": "(0/-1)", "from_the_vacuum_eV": {"HSE06": -4.09, "screened hybrid": -4.09, "r²SCAN+rVV10": -4.07, "rev-vdW-DF2": -4.31, "r²SCAN+rVV10 with spin–orbit coupling": -4.06}, "above_the_valence_band_eV": {"HSE06": 2.22, "screened hybrid": 2.7, "r²SCAN+rVV10": 2.02, "rev-vdW-DF2": 1.71, "r²SCAN+rVV10 with spin–orbit coupling": 1.99}, "below_the_conduction_band_eV": {"HSE06": 0.63, "screened hybrid": 1.03, "r²SCAN+rVV10": 0.57, "rev-vdW-DF2": 0.16, "r²SCAN+rVV10 with spin–orbit coupling": 0.58}}], "agreement_of_the_methods": "HSE06, r²SCAN+rVV10 and rev-vdW-DF2 agree on the sign of the formation energy from the elements, and span 0.42 eV, or 21% of the largest. HSE06, screened hybrid, r²SCAN+rVV10 and rev-vdW-DF2 agree on its charge at mid-gap. From the vacuum, the 4 functionals' (+1/0) levels span 0.33 eV, or 12% of HSE06's gap. From the vacuum, the 4 functionals' (0/-1) levels span 0.24 eV, or 8% of HSE06's gap.", "states": [{"charge": 1, "method": "HSE06", "net_spin_μB": 0, "structure": "One Ge lies 0.05 Å inwards from a site of Ga, with 3 Se at 2.42 Å and 1 Ga at 2.51 Å.", "Bader_charges_e": ["Ge +0.66"], "one_electron_levels_in_the_gap_eV": {"HSE06": ["2.56: empty, 55% on Se, 31% on Ga, 13% on Ge", "2.85: empty, 51% on Ga, 40% on Se, 9% on Ge"], "r²SCAN+rVV10 with spin–orbit coupling": ["2.11 (×2): empty", "2.42 (×4): empty"]}, "charge_correction_eV": 0.73, "nearest_atoms": ["Ge 0.00 0.00 1.14", "Se 0.00 2.13 2.28", "Se -1.85 -1.06 2.28", "Se 1.84 -1.07 2.28", "Ga 0.00 0.00 -1.38", "Ga 3.82 0.04 1.19"]}, {"charge": 0, "method": "HSE06", "net_spin_μB": 1, "structure": "One Ge lies 0.10 Å sideways from a site of Ga, with 3 Se at 2.48 (×2) and 2.68 Å and 1 Ga at 2.57 Å.", "largest_moments_μB": ["Se 0.25", "Ge 0.19", "Ga 0.15", "Se 0.08", "Se 0.07"], "Bader_charges_e": ["Ge +0.56"], "one_electron_levels_in_the_gap_eV": {"HSE06": ["1.57: up, filled, 54% on Se, 26% on Ga, 20% on Ge", "2.41: down, empty, 54% on Se, 29% on Ga, 16% on Ge"], "r²SCAN+rVV10 with spin–orbit coupling": ["1.44: filled", "2.01: empty", "2.53: empty"]}, "nearest_atoms": ["Ge 0.00 0.00 1.23", "Se -1.87 -1.21 2.34", "Se 1.86 -1.21 2.34", "Ga -0.01 -0.27 -1.32", "Se -0.01 2.29 2.63", "Ga 1.85 3.21 1.33", "Ga -1.87 3.21 1.33", "Ga 3.76 -0.09 1.21", "Ga -3.78 -0.09 1.21", "Ga -1.88 -3.38 1.15", "Ga 1.87 -3.38 1.15"], "next_states_found": [{"higher_by_eV": {"HSE06": 0.03}, "net_spin_μB": 1, "structure": "One Ge lies 0.12 Å outwards from a site of Ga, with 3 Se at 2.53 and 2.55 (×2) Å and 1 Ga at 2.62 Å."}]}, {"charge": -1, "method": "HSE06", "net_spin_μB": 0, "structure": "One Ge lies 0.07 Å inwards and 0.21 Å sideways from a site of Ga, with 2 Se at 2.53 Å and 1 Ga at 2.54 Å. From it, that site's other neighbours are 1 Se at 3.08 Å. The sheet bends by 0.2 Å across the cell.", "Bader_charges_e": ["Ge +0.50"], "one_electron_levels_in_the_gap_eV": {"HSE06": ["0.08 (×2): filled, 64% on Se, 36% on Ga", "1.29: filled, 54% on Se, 26% on Ga, 20% on Ge"], "r²SCAN+rVV10 with spin–orbit coupling": ["0.08 (×4): filled", "1.25 (×2): filled"]}, "charge_correction_eV": 0.74, "nearest_atoms": ["Ge 0.00 0.00 1.20", "Se 0.23 2.26 2.32", "Se 2.07 -0.92 2.32", "Ga 0.51 0.30 -1.27", "Se -2.14 -1.23 3.04", "Ga -1.80 -3.05 1.51", "Ga -3.54 -0.03 1.51", "Ga -1.68 3.34 1.21", "Ga 2.05 -3.12 1.21", "Ga 3.91 0.11 1.09", "Ga 2.05 3.34 1.09"]}], "run_times": ["r²SCAN+rVV10 single point in our DFT code (48 atoms): 17 s on 4 vCPUs (AMD EPYC).", "r²SCAN+rVV10 rough relaxations of the search, up to eight in turn, in our DFT code, 15 runs (48 atoms): 56 to 4,170 s each on 4 vCPUs (AMD EPYC, Intel Xeon).", "relaxations with a learned potential, and not DFT (48 atoms): 7 s on one shared H100.", "relaxations with the learned potential PET-MAD, and not DFT (48 atoms): 127 s on 16 vCPUs (AMD EPYC).", "r²SCAN+rVV10 single point in our DFT code, 5 runs (144 atoms): 64 to 167 s each on 16 vCPUs (AMD EPYC, Intel Xeon).", "r²SCAN+rVV10 relaxation in our DFT code, 6 runs (144 atoms): 207 to 387 s each on 16 vCPUs (AMD EPYC, Intel Xeon).", "HSE06 single point in our DFT code (144 atoms): 14 s on one H200.", "HSE06 relaxation in our DFT code, 7 runs (144 atoms): 13 to 27 s each on one H200.", "HSE06 search for a lower electronic state in our DFT code, 3 runs (144 atoms): 39 to 54 s each on one H200.", "r²SCAN+rVV10 search for a lower electronic state in our DFT code, 3 runs (144 atoms): 186 to 238 s each on 16 vCPUs (AMD EPYC, Intel Xeon).", "screened hybrid single point in our DFT code (144 atoms): 48 s on one H200.", "screened hybrid single point with a search for a lower electronic state in our DFT code, 2 runs (144 atoms): 2,899 to 4,964 s each on 16 vCPUs (AMD EPYC, Intel Xeon).", "rev-vdW-DF2 single point in our DFT code (144 atoms): 47 s on 16 vCPUs (AMD EPYC).", "rev-vdW-DF2 relaxation with a search for a lower electronic state in our DFT code, 3 runs (144 atoms): 116 to 874 s each on 16 vCPUs (AMD EPYC, Intel Xeon).", "r²SCAN+rVV10 spin–orbit single point in our DFT code (144 atoms): 16 s on one H200.", "r²SCAN+rVV10 spin–orbit single point with a search for a lower electronic state in our DFT code, 2 runs (144 atoms): 135 to 198 s each on 32 vCPUs (AMD EPYC, Intel Xeon).", "HSE06 search for a lower electronic state in our DFT code, in which at least one calculation stopped for want of memory (144 atoms): 1,472 s on 16 vCPUs (AMD EPYC 9755).", "HSE06 search for a lower electronic state in our DFT code (144 atoms): 42 s on one H100.", "screened hybrid single point with a search for a lower electronic state in our DFT code, in which at least one calculation stopped for want of memory (144 atoms): 809 s on 16 vCPUs (AMD EPYC).", "screened hybrid single point with a search for a lower electronic state in our DFT code (144 atoms): 129 s on one H200.", "r²SCAN+rVV10 spin–orbit single point with a search for a lower electronic state in our DFT code, in which at least one calculation stopped for want of memory (144 atoms): 898 s on 32 vCPUs (AMD EPYC).", "r²SCAN+rVV10 spin–orbit single point with a search for a lower electronic state in our DFT code (144 atoms): 41 s on one H200."]}